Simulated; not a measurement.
{"formula": "Gd3Ga5O12", "space_group": "Ia-3d", "property": "the elastic constants, and the bulk, shear and Young's moduli", "method": {"name": "small strains, starting from the crystal as relaxed in revPBE+D3", "program": "our DFT code", "run_in": "revPBE+D3", "as_run": ["Our DFT code strained the relaxed crystal, in revPBE+D3."], "in_general": "The cell is strained slightly along each independent direction, its atoms are relaxed, and the elastic constants are read from the stresses, in the ground state's own method and magnetic order. The moduli are Hill's means for a dense polycrystal at 0 K. They say how a perfect crystal gives at first, and nothing of when it yields or breaks. Our DFT code, VASP or ABINIT gives the forces and stresses, and our own scripts fit the constants to them. Outside our DFT code they also relax the atoms, and they correct VASP's stress for its cutoff."}, "notes": ["Our DFT code strained the relaxed crystal, in revPBE+D3."], "values": {"bulk_modulus_in_GPa": 156, "shear_modulus_in_GPa": 78, "Young's_modulus_in_GPa": 200}, "structure": {"cell": {"a": 12.431}, "sites": [["Gd", "24c", 0.125, 0, 0.25], ["Ga", "16a", 0, 0, 0], ["Ga", "24d", 0.375, 0, 0.25], ["O", "96h", 0.0282, 0.0552, 0.6495]], "relaxed_in": "revPBE+D3", "starting_structure": "a measured one from the Crystallography Open Database"}, "notes_on_the_results": {"notes": ["Elastic constants in GPa (atoms relaxed under strains of about 1%, averaged over magnetic domains): C₁₁ = 255, C₁₂ = 107, C₄₄ = 80.5.", "A polycrystal, by Hill's mean: bulk modulus 156 GPa, shear modulus 77.9 GPa, Young's modulus 200 GPa, Poisson's ratio 0.29."]}, "run_times": {"this_calculation": ["Our DFT code, revPBE+D3 relaxation in a fixed cell for the elastic constants, 5 runs (80 atoms, 3×3×3 k-mesh, spin-polarised): from 3.6 min (3 steps) to 44 min (5 steps) on 16 vCPUs, summing to 96 min."]}}